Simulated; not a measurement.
{"formula": "W3Mn8Al", "space_group": "P3m1", "property": "electric field gradients and quadrupole couplings", "method": {"name": "r²SCAN", "program": "dft", "known_error": "In our tests on 74 crystals, none a known magnet or with a U, 83 quadrupole couplings lay typically 10% from the measured ones, but small ones can be far off, and in four salts with nearly degenerate d orbitals Fe's Mössbauer splittings were mostly 1.6 to 3 times too large."}, "notes": ["The gradients are for atoms at rest. Vzz is the tensor's principal value of largest size. A coupling is the size of eQVzz/h, for the isotope's tabulated quadrupole moment Q (Stone, IAEA, INDC(NDS)-0833, 2021). A site's number counts its element's sites in the structure's order.", "Spin–orbit coupling is left out, which can move the gradients at and beside W. In our tests it moved some heavy elements' by next to nothing, and Bi's in Bi₂Se₃ by over half.", "We haven't compared a gradient at W1, W2 and W3 with measurement, so the known error doesn't cover it.", "The remaining notes are on the crystal's structure and ground state.", "A non-collinear magnetic order, of which none was calculated, may be lower.", "r²SCAN can give a metal moments that are too large, or that the real one lacks, and can choose the wrong order."], "caution": "Some of these results are doubtful; see the notes after them.", "values": {"sites": {"W1": {"Vzz_1e21_V_per_m2": -17.4, "asymmetry": 0.47}, "W2": {"Vzz_1e21_V_per_m2": -8.07, "asymmetry": 0.77}, "W3": {"Vzz_1e21_V_per_m2": -4.25, "asymmetry": 0.14}, "Mn1": {"Vzz_1e21_V_per_m2": -2.63, "asymmetry": 0.13, "isotope": "55Mn", "quadrupole_coupling_size_MHz": 21.0, "highest_NQR_line_MHz": 6.28}, "Mn2": {"Vzz_1e21_V_per_m2": -4.23, "asymmetry": 0.21, "isotope": "55Mn", "quadrupole_coupling_size_MHz": 33.7, "highest_NQR_line_MHz": 10.0}, "Mn3": {"Vzz_1e21_V_per_m2": 2.98, "asymmetry": 0.57, "isotope": "55Mn", "quadrupole_coupling_size_MHz": 23.7, "highest_NQR_line_MHz": 6.74}, "Mn4": {"Vzz_1e21_V_per_m2": 2.74, "asymmetry": 0.99, "isotope": "55Mn", "quadrupole_coupling_size_MHz": 21.8, "highest_NQR_line_MHz": 5.79}, "Al": {"Vzz_1e21_V_per_m2": -0.86, "asymmetry": 0.71, "Vzz_axis": "at 41° to its shortest bond (to Mn)", "isotope": "27Al", "quadrupole_coupling_size_MHz": 3.05, "highest_NQR_line_MHz": 0.846}}}, "structure": {"cell": {"a": 4.841, "c": 7.777}, "sites": [["W", "1a", 0, 0, 0], ["W", "1a", 0, 0, 0.3548], ["W", "1b", "1/3", "2/3", 0.4871], ["Mn", "1c", "2/3", "1/3", 0.4195], ["Mn", "1c", "2/3", "1/3", 0.9197], ["Mn", "3d", 0.4941, 0.5059, 0.1705], ["Mn", "3d", 0.8397, 0.1603, 0.6728], ["Al", "1b", "1/3", "2/3", 0.8545]], "relaxed_in": "r²SCAN", "starting_structure": "a calculated one, made by putting other elements into a structure from the Materials Project or the Crystallography Open Database and relaxing it with the learned potential PET-OMat"}, "ground_state": {"method": "r²SCAN", "program": "dft", "energy_above_hull_meV_per_atom": 126, "magnetic_order": "antiferromagnetic"}, "notes_on_the_results": {"notes": ["By Löwdin's projections, Al's p orbital along the axis of Vzz holds 0.96 electrons, and the two across it 0.92 each on average. These counts move charge from anions to cations, so they compare only between sites with like neighbours, and to about 0.03 electron. In our tests an imbalance of under 0.2 electron followed the gradient poorly.", "At W1, W2, W3, Mn1, Mn2, Mn3 and Mn4, a coarser mesh of k-points may change the gradient by up to a quarter, or by 0.04 × 10²¹ V/m² where it is small.", "The gradients are those of the magnetic state, whose order, uneven filling of the orbitals or slight distortion can give a site a gradient or an asymmetry that the structure's symmetry forbids. Where it makes a site's atoms differ, the largest is given. Vzz runs from +2.67 to +2.98 at Mn3 and from −2.20 to +2.74 at Mn4. An NQR line leaves out the hyperfine field of that order, which would split it.", "Where the asymmetry is near 1, Vzz's sign and axis say little.", "The remaining notes are on the crystal's structure and ground state.", "In its magnetic order, a distortion strains the crystal by up to 0.7% and shifts atoms by up to 0.07 Å, which is averaged out in the structure that is given."]}, "run_times": {"this_property": ["r²SCAN single point with electric field gradients, 2 runs (24 atoms, spin-polarised): 3.6 min (294 k-points) and 7.7 min (560 k-points) on 16 vCPUs (AMD EPYC).", "r²SCAN single point (24 atoms, 294 k-points, spin-polarised): 3.5 min on 16 vCPUs (AMD EPYC).", "Together these used 4.0 vCPU-hours."]}}